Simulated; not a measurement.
{"formula": "RbCaCdCl5", "space_group": "C2/c", "property": "effective masses", "method": {"name": "r²SCAN+rVV10 without spin–orbit coupling or phonons, as the bare bands' conductivity masses, averaged over each edge's carriers at 300 K", "program": "The DFT code and BoltzTraP2 26.3.1", "known_error": "We have no test on bands as narrow as its holes', whose masses depend strongly on the functional, and whose real carriers often hop as small polarons, while in our tests the electrons' masses of 12 semiconductors were 8% off HSE06's."}, "notes": ["A carrier's mass is the harmonic mean over directions.", "The distance to the next band is the least at one k-point, among the states within 0.1 eV of the edge.", "The remaining notes are on the crystal's structure and ground state.", "The gap of a halide in r²SCAN+rVV10 is typically 25 to 35% too narrow, by our tests."], "values": {"electron_mass_mₑ": 0.55, "electron_masses_by_direction_mₑ": {"along b": 0.51, "at 2° from [101]": 0.53, "at 3° from [10−1]": 0.63}, "electron_density_of_states_mass_mₑ": 0.54, "effective_density_of_conduction_states_at_300_K_per_cm3": 9.9e+18, "conduction_bottom_at": "Γ", "distance_to_the_next_conduction_band_eV": 0.82, "hole_mass_mₑ": 6.8, "hole_masses_by_direction_mₑ": {"at 8° from [101]": 3.1, "along b": 15, "at 13° from [10−1]": 18}, "hole_density_of_states_mass_mₑ": 7.4, "effective_density_of_valence_states_at_300_K_per_cm3": 5e+20, "valence_top_at": "Γ", "distance_to_the_next_valence_band_eV": 0.0}, "structure": {"cell": {"a": 8.875, "b": 12.19, "c": 9.742, "beta": 111.35}, "sites": [["Rb", "4e", 0, 0.3446, 0.25], ["Ca", "4a", 0, 0, 0], ["Cd", "4e", 0, 0.6825, 0.25], ["Cl", "4e", 0, 0.0818, 0.25], ["Cl", "8f", 0.118, 0.2052, 0.6043], ["Cl", "8f", 0.1836, 0.4356, 0.9496]], "relaxed_in": "r²SCAN+rVV10", "starting_structure": "a calculated one from the Alexandria database"}, "ground_state": {"method": "r²SCAN+rVV10", "program": "dft", "energy_above_hull_meV_per_atom": 60, "magnetic_order": "none"}, "run_times": {"this_property": ["r²SCAN+rVV10 single point with band energies, 5 runs (16 atoms, 3×3×3 k-mesh): from 8 s (bands at 39 k-points) to 31 s (bands at 320 k-points) on 16 vCPUs, summing to 2.0 min.", "BoltzTraP2, band interpolation and Boltzmann transport (16 atoms, 10 bands, 350 irreducible k-points): 4 s on 4 vCPUs (AMD EPYC).", "Together these used 32 vCPU-minutes."]}}